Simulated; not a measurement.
{"formula": "SrCa6Ni2", "space_group": "Immm", "property": "Bader charges", "method": {"name": "r²SCAN, with Bader's analysis of the density", "program": "our DFT code", "known_error": "In our tests on over 100 crystals, our DFT code's and VASP's mean charges of an element differed by 0.01 e in the median, and by about 0.3 e at most, in perchlorates, where our DFT code's match a calculation with all the electrons."}, "notes": ["Sites are numbered by element in the order of the structure's list, and are given only where an element's atoms differ by 0.05 e or more.", "A Bader charge is not an oxidation state: in a salt it's usually smaller, and in an alloy it also counts how the atoms share the space.", "Our own script averages the atoms' charges, and gives any maximum of the density on a bond between two like atoms of a non-metal or metalloid to those atoms.", "Electrons between the atoms, as in an electride, count as an atom's unless the density has a maximum there."], "structure": {"cell": {"a": 10.462, "b": 10.546, "c": 10.962}, "sites": [["Sr", "2a", 0, 0, 0], ["Sr", "2d", 0.5, 0, 0.5], ["Ca", "8l", 0, 0.221, 0.2437], ["Ca", "8m", 0.3089, 0, 0.178], ["Ca", "8n", 0.3125, 0.3181, 0], ["Ni", "4h", 0, 0.391, 0.5], ["Ni", "4i", 0, 0, 0.3944]], "relaxed_in": "r²SCAN", "starting_structure": "a calculated one from the Alexandria database"}, "values": {"mean_charges_e": {"Sr": -0.02, "Ca": 0.87, "Ni": -2.59}, "charges_of_unlike_sites_e": {"Sr1": -0.23, "Sr2": 0.18, "Ca1": 0.56, "Ca2": 0.95, "Ca3": 1.1, "Ni1": -2.92, "Ni2": -2.26}, "mean_basin_volumes_Å3": {"Sr": 48.2, "Ca": 25.6, "Ni": 50.3}}, "ground_state": {"method": "r²SCAN", "program": "our DFT code", "energy_above_hull_meV_per_atom": 106, "magnetic_order": "none"}, "run_times": {"this_property": ["Our DFT code, r²SCAN single point with Bader charges (18 atoms, 192 k-points): 42 s on 16 vCPUs (Intel Xeon)."]}}